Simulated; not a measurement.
{"formula": "Li2BaSiSe4", "space_group": "I-42m", "property": "refractive index and optical absorption", "method": {"name": "r²SCAN+rVV10 by independent particles, moved to HSE06's gap, without excitons, local fields, phonons or spin–orbit coupling", "program": "dft", "known_error": "In our tests on 54 crystals with direct gaps over 1.2 eV, it missed the refractive index measured below the gap by 3% on average, while Abbe numbers were about a quarter too high, and absorption near the edge was often only half the measured."}, "notes": ["The onsets share the error of HSE06's gap. In our tests on 150 semiconductors to which it gave 1 to 4 eV, HSE06 missed the measured gap by 0.3 eV on average, and was up to about 1 eV too narrow in ionic ones.", "Coordinates of k are in the reciprocal axes of the conventional cell.", "The remaining notes are on the crystal's structure and ground state.", "The gap in r²SCAN+rVV10 is typically 20 to 30% too narrow, by our tests."], "values": {"refractive_index_at_long_wavelengths": 2.25, "electronic_permittivity": 5.06, "refractive_index_at_589_nm": 2.35, "refractive_index_at_589_nm_by_polarisation": {"across c": 2.36, "along c": 2.34}, "birefringence_at_long_wavelengths": 0.015, "birefringence_at_589_nm": 0.019, "abbe_number": 17, "onset_of_direct_absorption_at_1_per_μm_eV": 4.03, "onset_above_band_gap_eV": 1.21, "onset_of_direct_absorption_at_10_per_μm_eV": 4.43, "direct_absorption_at_589_nm_per_μm": 0, "efficiency_of_an_ideal_solar_cell_0.5_μm_thick_by_direct_absorption_percent": 0.5}, "structure": {"cell": {"a": 6.92, "c": 8.296}, "sites": [["Li", "4d", 0, 0.5, 0.25], ["Ba", "2a", 0, 0, 0], ["Si", "2b", 0, 0, 0.5], ["Se", "8i", 0.1905, 0.1905, 0.3426]], "relaxed_in": "r²SCAN+rVV10", "starting_structure": "a calculated one, made by putting other elements into a structure from the Materials Project or the Crystallography Open Database and relaxing it with the learned potential PET-OMat"}, "ground_state": {"method": "r²SCAN+rVV10", "program": "dft", "energy_above_hull_meV_per_atom": 0, "magnetic_order": "none"}, "notes_on_the_results": {"notes": ["Every transition is moved up by 0.49 eV, which makes the least direct gap 2.81 eV, as in HSE06. That is also its band gap.", "The transition across r²SCAN+rVV10's least direct gap, at the zone-boundary point k = (0, 0, 1), is forbidden or nearly so: its Kane energy 2|p|²/m is under 0.01 eV. The first transition at that point whose mean Kane energy is 1 eV or more lies 1.83 eV higher.", "Direct absorption that is under 1 per μm, but can still matter in a thick piece, begins at the least direct gap of 2.81 eV.", "Some polarisation reaches 1 per μm at 3.96 eV, and at 4.16 eV all of them do, a spread of 0.20 eV. By axis, it is first reached at 3.96 eV across c and 4.16 eV along c.", "Up to 10 eV, the mean ε₂, smoothed by 0.1 eV, has a peak of 9.4 at 6.9 eV.", "Sunlight (AM1.5G) offers 3.0 mA/cm² above the band gap of 2.81 eV, of which a film 500 nm thick on a mirror, with no reflection at its front, absorbs 0.2. With only the radiative loss of a perfect absorber with that gap, a film's efficiency would be 0.5%."]}, "run_times": {"this_property": ["HSE06 single point with band energies (8 atoms, 75 k-points, bands at 4 k-points): 36 s on 16 vCPUs (AMD EPYC).", "r²SCAN+rVV10 single point with independent-particle optics (8 atoms, 5×5×5 k-mesh, 84 bands, k·p interpolation between the k-points): 28 s on 4 vCPUs (AMD EPYC).", "r²SCAN+rVV10 single point with independent-particle optics (8 atoms, 5×5×5 k-mesh, 1 k-point for the optics, 20 empty bands): 15 s on 4 vCPUs (AMD EPYC).", "Together these used 12 vCPU-minutes."]}}